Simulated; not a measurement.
{"formula": "MgSeO4", "space_group": "Pnma", "property": "point defect", "of": {"defect": "Al on Mg's site"}, "method": {"name": "HSE06 supercell at one k-point, with the atoms held where r²SCAN left them after a search in PBEsol, and corrected for its size", "program": "VASP 6.6.1, with our DFT code for the band gap and the permittivities, and pydefect 0.10.1 for the correction"}, "notes": ["Charges from +1 to −3 were calculated, in a supercell of 96 atoms whose images lie 11.3 Å apart. There, at one mean-value k-point, away from Γ, VASP relaxed 20 defect structures with PBEsol, and then, with r²SCAN, the best at each charge that the defect held. A relaxation stops, often at its first step in the second functional, once it is predicted to gain under 4 meV more in the first or 8 meV in the second, and that gain is counted. One that runs out of steps may have up to 50 meV left. The size correction (after Kumagai and Oba) uses a static permittivity of 7.2 to 8.5 by axis.", "This Al has its usual valence at a charge of +1, so at −2 and −3 the last electrons may be trapped on the host's atoms beside it. Only the nearest neighbours are listed, so longer bonds may be left out.", "The remaining notes are on the crystal's structure and ground state.", "The gap in r²SCAN is typically 20 to 30% too narrow, by our tests."], "caution": "Some of these results are doubtful; see the notes after them.", "values": {"host_band_gap_eV": 5.63, "stable_charges": [1, -1, -2, -3], "transition_levels": [{"charges": "+1/-1", "above_valence_band_eV": 4.03, "below_conduction_band_eV": 1.6}, {"charges": "-1/-2", "above_valence_band_eV": 4.99, "below_conduction_band_eV": 0.64}, {"charges": "-2/-3", "above_valence_band_eV": 5.16, "below_conduction_band_eV": 0.47}]}, "structure": {"cell": {"a": 9.035, "b": 6.712, "c": 4.918}, "sites": [["Mg", "4a", 0, 0, 0], ["Se", "4c", 0.1808, 0.25, 0.4756], ["O", "4c", 0.1219, 0.25, 0.7941], ["O", "4c", 0.3644, 0.25, 0.4444], ["O", "8d", 0.1247, 0.0467, 0.3281]], "relaxed_in": "r²SCAN", "starting_structure": "a calculated one from the Materials Project"}, "ground_state": {"method": "r²SCAN", "program": "our DFT code", "energy_above_hull_meV_per_atom": 0, "magnetic_order": "none"}, "notes_on_the_results": {"notes": ["VASP then ran HSE06 on five of the defect's structures and on the perfect cell, with the atoms held. Those are the states that were stable in r²SCAN or might become so, and the hybrid hasn't tested any other charge. The valence-band top is the perfect cell's highest level, moved by r²SCAN's step from its k-point to the true top, and the gap of 5.6 eV is HSE06's by our DFT code.", "As the Fermi level rises through the gap, the defect's charge goes from +1 to −1, then −2, then −3. (+1/−1) lies 4.03 eV above the valence-band top and 1.60 eV below the conduction-band bottom. It takes more than one electron at once (negative U), and there the charge 0 lies 0.28 eV higher. (−1/−2) lies 4.99 eV above the valence-band top and 0.64 eV below the conduction-band bottom. (−2/−3) lies 5.16 eV above the valence-band top and 0.47 eV below the conduction-band bottom.", "Counting from the valence-band top, the study from r²SCAN's energies, in the same gap, has (+1/0) at 3.48 eV; (0/−1) unsettled at 4.37 eV; (−1/−2) at 4.78 eV; (−2/−3) at 5.11 eV. That study's energy at a charge of 0 isn't plain r²SCAN's, whose self-interaction tends to spread a carrier. The trapped electron's energy is taken from its orbital, as calculated in the same structure without that carrier. Not all of that study's levels are settled.", "At a charge of +1, it has 6 O at 1.85 to 2.09 Å, where Mg had 6 O at 1.99 to 2.25 Å. At a charge of −1, it has 5 O at 1.83 to 1.94 Å, where Mg had 6 O at 1.99 to 2.25 Å (of which 1 O is now 2.58 Å away), and lies 0.4 Å off the site, and one O atom has moved 1.3 Å off its site. At a charge of −2, with one unpaired electron and 86% of the atoms' spin on two O and one Se, it has 5 O at 1.79 to 1.94 Å, where Mg had 6 O at 1.99 to 2.25 Å (of which 1 O is now 2.83 Å away), and lies 0.5 Å off the site, and one O atom has moved 1.3 Å off its site. At a charge of −3, it has 5 O at 1.71 to 1.96 Å, where Mg had 6 O at 1.99 to 2.25 Å (of which 1 O is now 2.91 Å away), and lies 0.6 Å off the site, and one O atom has moved 1.3 Å off its site.", "At a charge of −1, HSE06 leaves a force of 1.0 eV/Å, net of any in the perfect cell, on an atom, so that state might gain up to some tenths of an eV by relaxing. With self-interaction taken out, the study in r²SCAN traps an electron 2.15 eV from the conduction-band bottom, at a charge of 0. Methods can differ by half an eV or more on such a carrier, even on one structure.", "The charge −2 is stable by only 0.08 eV, which is within this method's error, so it may not be stable at all. In the study in r²SCAN, the last electron at a charge of −2 and −3 is bound hardly more deeply, if at all, than one that traps itself in the perfect crystal, which gains 1.25 eV with its self-interaction avoided. So it may belong or pass to the host, and those charges may not be stable. HSE06 often makes so wide a gap too narrow, by a few tenths of an eV or, in the widest, by over 2 eV, so levels may lie further from one edge or both than is given, and one just inside the true gap may be missed.", "Another form of this crystal is 2 meV per atom lower, so this one may be unstable to a distortion that this supercell can't hold."], "on_the_method": {"known_error": "Twenty donors' levels were 0.13 eV from measured ones on average, but the eight deeper than 0.1 eV were 0.3 off and the worst 1.2."}}, "run_times": {"this_property": ["Our DFT code, r²SCAN single point (24 atoms, 36 k-points): 13 s on 4 vCPUs (AMD EPYC).", "Our DFT code, HSE06 single point with band energies (24 atoms, 16 k-points, bands at 2 k-points): 80 s on 16 vCPUs (AMD EPYC).", "Our DFT code, r²SCAN single point with band energies (24 atoms, 90 k-points, bands at 4 k-points): 21 s on 4 vCPUs (AMD EPYC).", "Our DFT code, r²SCAN DFPT Γ-point phonons, permittivity and Born charges with their ground state (24 atoms, 36 k-points, further k-points of its own for the field's response): 57 s on 16 vCPUs (AMD EPYC).", "pydefect, finite-size charge corrections, 32 runs: 2 to 4 s each on 4 vCPUs, summing to 92 s.", "Its runs, timed or not, include those on the perfect crystal, and the semilocal search for the defect's structures."]}}